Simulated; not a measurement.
{"formula": "Sr3PdSn3Bi2", "space_group": "P-62m", "property": "band gap", "method": {"name": "HSE06, without phonons or spin–orbit coupling, but for the values that name the coupling", "program": "dft", "known_error": "In our tests HSE06 closed several narrow gaps, of up to 0.3 eV, and an optical one of 0.75 eV. A zero can also be false where the real crystal has a lower symmetry."}, "structure": {"cell": {"a": 8.22, "c": 4.571}, "sites": [["Sr", "3f", 0.3907, 0, 0], ["Pd", "1a", 0, 0, 0], ["Sn", "3g", 0.7805, 0, 0.5], ["Bi", "2d", "1/3", "2/3", 0.5]], "relaxed_in": "r²SCAN+rVV10", "starting_structure": "a calculated one from the Alexandria database"}, "values": {"band_gap_eV": 0.0, "band_gap_with_spin_orbit_eV": 0.0}, "ground_state": {"method": "r²SCAN+rVV10", "program": "dft", "energy_above_hull_meV_per_atom": 63, "band_gap_eV": 0.0, "band_gap_with_spin_orbit_eV": 0.0, "magnetic_order": "none"}, "notes_on_the_results": {"notes": ["When HSE06 is made self-consistent with spin–orbit coupling, there is still no gap."]}, "run_times": {"this_property": ["HSE06 single point with band energies (9 atoms, 96 k-points, bands at 8 k-points): 50 s on 16 vCPUs (AMD EPYC).", "r²SCAN+SOC single point with band energies (9 atoms, 128 k-points, with a search for the band edges over many further k-points): 21 s on 16 vCPUs (AMD EPYC).", "HSE06+SOC single point with band energies (9 atoms, 96 k-points, bands at 4 k-points): 4.6 min on 32 vCPUs (AMD EPYC).", "r²SCAN single point, 2 runs (9 atoms): 10 s (45 k-points) and 27 s (396 k-points) on 4 vCPUs (AMD EPYC).", "r²SCAN single point with band energies (9 atoms, 225 k-points, bands at 98 k-points): 14 s on 16 vCPUs (AMD EPYC).", "Together these used 2.9 vCPU-hours."]}}